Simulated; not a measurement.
{"formula": "Er2Au2In", "space_group": "P4/mbm", "property": "Mössbauer parameters", "of": {"nucleus": "197Au"}, "method": {"name": "r²SCAN", "program": "our DFT code", "known_error": "Those of linear gold(I) were 11 to 38% too small, and those of square-planar gold(III) up to 1.9 mm/s off, most of all where the measured one is near zero."}, "notes": ["Spin–orbit coupling is left out, which can move the gradients at and beside Au and In. In our tests it moved some heavy elements' by next to nothing, and Bi's in Bi₂Se₃ by over half.", "The line was fitted to shifts from −1.47 to +2.45 mm/s, so one outside that range may be further off.", "The remaining notes are on the crystal's structure and ground state.", "Er is calculated as trivalent, with its 4f electrons held in the core, so their moment and levels are left out. Its PAW file is pslibrary's, regenerated with an added f projector that was set by agreement with VASP.", "The ground state's values with spin–orbit coupling are our DFT code's without it, plus the changes that VASP finds in r²SCAN, since our DFT code can't add it with our PAW files that hold 4f electrons in the core."], "structure": {"cell": {"a": 7.861, "c": 3.659}, "sites": [["Er", "4g", 0.1683, 0.6683, 0], ["Au", "4h", 0.3707, 0.8707, 0.5], ["In", "2b", 0, 0, 0.5]], "relaxed_in": "r²SCAN", "starting_structure": "a calculated one from the Materials Project"}, "values": {"sites": {"Au": {"isomer_shift_mm_per_s": null, "quadrupole_splitting_mm_per_s": 2.13, "Vzz_1e21_V_per_m2": 18.3, "asymmetry": 0.78, "Vzz_axis": "along c"}}}, "ground_state": {"method": "r²SCAN", "program": "our DFT code", "energy_above_hull_meV_per_atom": 0, "magnetic_order_without_4f_moments": "none"}, "notes_on_the_results": {"notes": ["The parameters are for atoms at rest. Velocities are for the γ ray of 77.3 keV. The splitting has the sign of eQVzz, for the ground level's tabulated quadrupole moment Q of +547 mb (Stone, IAEA, INDC(NDS)-0833, 2021).", "At Au the isomer shift comes out as +6.36 mm/s.", "By Löwdin's projections in our DFT code, Au's d orbitals hold 9.55 electrons, and dxy + dx²−y² − (dxz + dyz)/2 − dz² is 0.00, with z along the axis of Vzz. These counts move charge from anions to cations, so they compare only between sites with like neighbours, and to about 0.03 electron. A positive imbalance makes Vzz more positive, but uneven p orbitals, which aren't counted, often outweigh it.", "The isomer shift is against a source in Pt, from the density at the nucleus by a straight line that is fitted to the measured shifts of 12 sites. It misses those by nearly a fifth of their range, so the shift isn't given as a value. Any hyperfine field from the 4f moments of Er is left out."]}, "run_times": {"this_property": ["Our DFT code, r²SCAN single point with electric field gradients (10 atoms, 1,782 k-points): 2.8 min on 4 vCPUs (Intel Xeon).", "Our DFT code, r²SCAN single point with electric field gradients on a coarser k-mesh as a check (10 atoms, 792 k-points): 54 s on 4 vCPUs (Intel Xeon).", "Our DFT code, r²SCAN single point (10 atoms, 400 k-points): 31 s on 4 vCPUs (AMD EPYC).", "Together these used 17 vCPU-minutes."]}}